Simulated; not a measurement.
{"formula": "ScTaRu2", "space_group": "P4/mmm", "property": "Mössbauer parameters", "of": {"nucleus": "99Ru"}, "method": {"name": "r²SCAN", "program": "dft", "known_error": "In our tests its isomer shifts missed 11 measured ones by 0.06 mm/s on average, of a range of 1.9."}, "notes": ["The parameters are for atoms at rest. Velocities are for the γ ray of 89.4 keV. The coupling is eQVzz, for the excited level's tabulated quadrupole moment Q of +231 mb (Stone, IAEA, INDC(NDS)-0833, 2021).", "The isomer shift is against Ru metal, from the density at the nucleus by a straight line that is fitted to the measured shifts of 11 sites. Four of those are complex ions, which we calculated in salts of our own choice. We haven't compared this nucleus's calculated couplings with measured ones.", "Spin–orbit coupling is left out, which can move the gradients at and beside Ta. In our tests it moved some heavy elements' by next to nothing, and Bi's in Bi₂Se₃ by over half."], "structure": {"cell": {"a": 4.482, "c": 3.158}, "sites": [["Sc", "1a", 0, 0, 0], ["Ta", "1c", 0.5, 0.5, 0], ["Ru", "2e", 0, 0.5, 0.5]], "relaxed_in": "r²SCAN", "starting_structure": "a calculated one from the Open Quantum Materials Database"}, "values": {"sites": {"Ru": {"isomer_shift_mm_per_s": -0.06, "quadrupole_coupling_mm_per_s": 0.12, "Vzz_1e21_V_per_m2": 1.57, "asymmetry": 0.35, "Vzz_axis": "at right angles to c"}}}, "ground_state": {"method": "r²SCAN", "program": "dft", "energy_above_hull_meV_per_atom": 20, "magnetic_order": "none"}, "notes_on_the_results": {"notes": ["By Löwdin's projections, Ru's d orbitals hold 7.43 electrons, and dxy + dx²−y² − (dxz + dyz)/2 − dz² is −0.14, with z along the axis of Vzz. These counts move charge from anions to cations, so they compare only between sites with like neighbours, and to about 0.03 electron. A positive imbalance makes Vzz more positive, but uneven p orbitals, which aren't counted, often outweigh it.", "The remaining notes are on the crystal's structure and ground state.", "The crystal lies 20 meV per atom above another structure of this formula, one from the Materials Project in space group Fm-3m."]}, "run_times": {"this_property": ["r²SCAN single point with electric field gradients (4 atoms, 15,552 k-points): 12 s on 16 vCPUs (AMD EPYC).", "r²SCAN single point with electric field gradients (4 atoms, 5,832 k-points): 34 s on 4 vCPUs (Intel Xeon).", "r²SCAN single point (4 atoms, 3,328 k-points): 29 s on 4 vCPUs (Intel Xeon).", "Together these used 7.4 vCPU-minutes."]}}